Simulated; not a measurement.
{"material": "amorphous Nb₀.₈B₀.₂O₂.₃ on GaN", "family": "amorphous insulators on GaN and silicon carbide", "design": {"channel": "GaN", "host": "Nb", "guest": "B", "share": 0.2, "nitrogen": 0}, "what": "one periodic stack of amorphous Nb₀.₈B₀.₂O₂.₃ and GaN(0001), with two interfaces", "formula": "Ga120Nb27B7H18N120O87", "method": "Quenched from the melt with the learned potential PET-MAD, and partly relaxed in r²SCAN with the channel's inner planes held. The barriers use this stack's line-up, HSE06 edges for the channel, and dielectric-dependent PBE0 edges for the vibrating glass. The channel is two mirrored halves, whose backs are capped with hydrogen and face each other across a gap.", "check_against_measurements": {"summary": "Barriers for holes were compared with 18 photoemission values from three groups, mostly of simple oxides on GaN. A change of insulator within one group's values was 0.63 eV off, against 1.03 eV for predicting no change, but among the metal oxides alone it was hardly better than predicting no change. Barriers for electrons failed the same check (1.6 eV off, no better than no change), and oxynitrides, the interface's own dipole and the other properties are unchecked.", "properties": {"barrier for holes": {"bar": "missed, with an error in a change of 0.63 eV, where 0.5 was allowed and predicting no change gives 1.03", "least_change_taken_as_resolved": "0.65 eV"}}, "failed": {"barrier for electrons": "an error in a change of 1.63 eV, against a bar of 0.50 and 1.60 for predicting no change"}}, "known_limit": "Against 12 measured cases on GaN and SiC, ten of this method's conduction edges were within about 0.8 eV, as often high as low. MgO's was about 3 eV too low, and that of an oxide of Al and Ti 1.5 eV too high. So a change in the barrier for electrons between insulators was no better than predicting none.", "caveats": ["By our own rule, a cell is partly crystallised if its cations' strongest Bragg peak is over half a perfect crystal's. Glassy ones have 0.15 to 0.4 of it, and some lie between.", "The hybrid's gaps of these glasses can miss those of real films by about 2 eV either way. Silica's is 9.9 eV against a measured 8.9 (Afanas'ev and Stesmans, 2000), and MgO's barriers on GaN are 2.3 eV for holes and 0.1 for electrons, against a measured 1.2 and 2.8 (Supardan and colleagues, 2019)."], "quench_ps": 13.8, "partly_crystallised": false, "strongest_bragg_peak_of_the_cations": 0.206, "barriers_ev": {"electrons": 0.513, "holes": 1.461}, "r2scan_gap_at_one_k_point_ev": 2.406, "largest_force_left_ev_angstrom": 0.102, "structure_from_learned_potential": {"lattice_angstrom": [[9.567, 5.524, 0.0], [-9.567, 5.524, 0.0], [0.0, 0.0, 49.702]], "sites_fractional": [["Ga", 0.0058, 0.5082, 0.5635], ["Ga", 0.168, 0.8341, 0.5624], ["Ga", 0.9984, 0.9986, 0.5657], ["Ga", 0.1676, 0.3406, 0.5645], ["Ga", 0.3362, 0.6709, 0.5633], ["Ga", 0.3324, 0.1702, 0.5636], ["Ga", 0.5024, 0.5055, 0.5648], ["Ga", 0.6699, 0.8411, 0.5632], ["Ga", 0.5015, 0.0029, 0.5635], ["Ga", 0.6694, 0.3392, 0.5641], ["Ga", 0.8349, 0.6724, 0.5644], ["Ga", 0.8381, 0.1779, 0.5652], ["N", 0.1717, 0.6697, 0.55], ["N", 0.3339, 0.0035, 0.5513], ["N", 0.1643, 0.1694, 0.553], ["N", 0.3357, 0.5028, 0.5513], ["N", 0.5023, 0.8392, 0.5507], ["N", 0.501, 0.3385, 0.5517], ["N", 0.6687, 0.6718, 0.5513], ["N", 0.8373, 0.0094, 0.5525], ["N", 0.6691, 0.1715, 0.5517], ["N", 0.8355, 0.5048, 0.5521], ["N", 0.0013, 0.8365, 0.5508], ["N", 0.0025, 0.3406, 0.5508], ["Ga", 0.1674, 0.6666, 0.5115], ["Ga", 0.3335, 0.0003, 0.5121], ["Ga", 0.1658, 0.1668, 0.5129], ["Ga", 0.3337, 0.5001, 0.5123], ["Ga", 0.5002, 0.8341, 0.5119], ["Ga", 0.5003, 0.3344, 0.5124], ["Ga", 0.6668, 0.667, 0.5123], ["Ga", 0.8344, 0.0018, 0.5128], ["Ga", 0.6675, 0.1673, 0.5124], ["Ga", 0.8337, 0.5008, 0.5125], ["Ga", 0.9998, 0.8338, 0.5121], ["Ga", 0.0003, 0.3342, 0.5121], ["N", 0.0, 0.5, 0.4994], ["N", 0.1667, 0.8333, 0.4994], ["N", 0.0, 0.0, 0.4994], ["N", 0.1667, 0.3333, 0.4994], ["N", 0.3333, 0.6667, 0.4994], ["N", 0.3333, 0.1667, 0.4994], ["N", 0.5, 0.5, 0.4994], ["N", 0.6667, 0.8333, 0.4994], ["N", 0.5, 0.0, 0.4994], ["N", 0.6667, 0.3333, 0.4994], ["N", 0.8333, 0.6667, 0.4994], ["N", 0.8333, 0.1667, 0.4994], ["Ga", 0.0, 0.5, 0.46], ["Ga", 0.1667, 0.8333, 0.46], ["Ga", 0.0, 0.0, 0.46], ["Ga", 0.1667, 0.3333, 0.46], ["Ga", 0.3333, 0.6667, 0.46], ["Ga", 0.3333, 0.1667, 0.46], ["Ga", 0.5, 0.5, 0.46], ["Ga", 0.6667, 0.8333, 0.46], ["Ga", 0.5, 0.0, 0.46], ["Ga", 0.6667, 0.3333, 0.46], ["Ga", 0.8333, 0.6667, 0.46], ["Ga", 0.8333, 0.1667, 0.46], ["N", 0.1667, 0.6667, 0.4471], ["N", 0.3333, 1.0, 0.4471], ["N", 0.1667, 0.1667, 0.4471], ["N", 0.3333, 0.5, 0.4471], ["N", 0.5, 0.8333, 0.4471], ["N", 0.5, 0.3333, 0.4471], ["N", 0.6667, 0.6667, 0.4471], ["N", 0.8333, 1.0, 0.4471], ["N", 0.6667, 0.1667, 0.4471], ["N", 0.8333, 0.5, 0.4471], ["N", 0.0, 0.8333, 0.4471], ["N", 1.0, 0.3333, 0.4471], ["Ga", 0.1667, 0.6667, 0.4078], ["Ga", 0.3333, 1.0, 0.4078], ["Ga", 0.1667, 0.1667, 0.4078], ["Ga", 0.3333, 0.5, 0.4078], ["Ga", 0.5, 0.8333, 0.4078], ["Ga", 0.5, 0.3333, 0.4078], ["Ga", 0.6667, 0.6667, 0.4078], ["Ga", 0.8333, 1.0, 0.4078], ["Ga", 0.6667, 0.1667, 0.4078], ["Ga", 0.8333, 0.5, 0.4078], ["Ga", 0.0, 0.8333, 0.4078], ["Ga", 1.0, 0.3333, 0.4078], ["N", 0.0, 0.5, 0.3949], ["N", 0.1667, 0.8333, 0.3949], ["N", 0.0, 0.0, 0.3949], ["N", 0.1667, 0.3333, 0.3949], ["N", 0.3333, 0.6667, 0.3949], ["N", 0.3333, 0.1667, 0.3949], ["N", 0.5, 0.5, 0.3949], ["N", 0.6667, 0.8333, 0.3949], ["N", 0.5, 0.0, 0.3949], ["N", 0.6667, 0.3333, 0.3949], ["N", 0.8333, 0.6667, 0.3949], ["N", 0.8333, 0.1667, 0.3949], ["Ga", 0.0, 0.5, 0.3555], ["Ga", 0.1667, 0.8333, 0.3555], ["Ga", 0.0, 0.0, 0.3555], ["Ga", 0.1667, 0.3333, 0.3555], ["Ga", 0.3333, 0.6667, 0.3555], ["Ga", 0.3333, 0.1667, 0.3555], ["Ga", 0.5, 0.5, 0.3555], ["Ga", 0.6667, 0.8333, 0.3555], ["Ga", 0.5, 0.0, 0.3555], ["Ga", 0.6667, 0.3333, 0.3555], ["Ga", 0.8333, 0.6667, 0.3555], ["Ga", 0.8333, 0.1667, 0.3555], ["N", 0.1667, 0.6667, 0.3426], ["N", 0.3333, 1.0, 0.3426], ["N", 0.1667, 0.1667, 0.3426], ["N", 0.3333, 0.5, 0.3426], ["N", 0.5, 0.8333, 0.3426], ["N", 0.5, 0.3333, 0.3426], ["N", 0.6667, 0.6667, 0.3426], ["N", 0.8333, 1.0, 0.3426], ["N", 0.6667, 0.1667, 0.3426], ["N", 0.8333, 0.5, 0.3426], ["N", 0.0, 0.8333, 0.3426], ["N", 1.0, 0.3333, 0.3426], ["H", 0.3333, 1.0, 0.3221], ["H", 0.1667, 0.1667, 0.3221], ["H", 0.3333, 0.5, 0.3221], ["H", 0.5, 0.8333, 0.3221], ["H", 0.6667, 0.6667, 0.3221], ["H", 0.6667, 0.1667, 0.3221], ["H", 0.8333, 0.5, 0.3221], ["H", 0.0, 0.8333, 0.3221], ["H", 1.0, 0.3333, 0.3221], ["Ga", 0.9968, 0.4983, 0.0], ["Ga", 0.1826, 0.8287, 1.0], ["Ga", 0.0016, 0.9974, 0.9987], ["Ga", 0.1646, 0.3345, 0.9989], ["Ga", 0.3335, 0.6839, 0.0008], ["Ga", 0.3299, 0.1695, 0.0018], ["Ga", 0.4993, 0.5015, 0.0001], ["Ga", 0.6666, 0.8297, 0.0018], ["Ga", 0.4821, 0.9823, 0.0007], ["Ga", 0.6582, 0.3262, 0.9995], ["Ga", 0.8355, 0.6631, 0.001], ["Ga", 0.8248, 0.1578, 0.9995], ["N", 0.1596, 0.6576, 0.0152], ["N", 0.3305, 0.0063, 0.0141], ["N", 0.1612, 0.1672, 0.013], ["N", 0.3326, 0.5077, 0.0111], ["N", 0.5065, 0.8334, 0.0151], ["N", 0.4975, 0.3357, 0.0134], ["N", 0.6679, 0.6633, 0.0138], ["N", 0.835, 0.9959, 0.0126], ["N", 0.6559, 0.1567, 0.0119], ["N", 0.8275, 0.4924, 0.0125], ["N", 0.0082, 0.8312, 0.0108], ["N", 0.9939, 0.3284, 0.0112], ["Ga", 0.1658, 0.6656, 0.0532], ["Ga", 0.3331, 0.0009, 0.0528], ["Ga", 0.1655, 0.1666, 0.0521], ["Ga", 0.3334, 0.5015, 0.0514], ["Ga", 0.5009, 0.8334, 0.0533], ["Ga", 0.5003, 0.334, 0.0524], ["Ga", 0.6665, 0.6658, 0.0526], ["Ga", 0.8339, 0.9996, 0.052], ["Ga", 0.665, 0.1651, 0.0516], ["Ga", 0.8326, 0.4987, 0.052], ["Ga", 0.002, 0.8336, 0.0513], ["Ga", 0.9995, 0.333, 0.0514], ["N", 0.0, 0.5, 0.0651], ["N", 0.1667, 0.8333, 0.0651], ["N", 0.0, 0.0, 0.0651], ["N", 0.1667, 0.3333, 0.0651], ["N", 0.3333, 0.6667, 0.0651], ["N", 0.3333, 0.1667, 0.0651], ["N", 0.5, 0.5, 0.0651], ["N", 0.6667, 0.8333, 0.0651], ["N", 0.5, 0.0, 0.0651], ["N", 0.6667, 0.3333, 0.0651], ["N", 0.8333, 0.6667, 0.0651], ["N", 0.8333, 0.1667, 0.0651], ["Ga", 0.0, 0.5, 0.1045], ["Ga", 0.1667, 0.8333, 0.1045], ["Ga", 0.0, 0.0, 0.1045], ["Ga", 0.1667, 0.3333, 0.1045], ["Ga", 0.3333, 0.6667, 0.1045], ["Ga", 0.3333, 0.1667, 0.1045], ["Ga", 0.5, 0.5, 0.1045], ["Ga", 0.6667, 0.8333, 0.1045], ["Ga", 0.5, 0.0, 0.1045], ["Ga", 0.6667, 0.3333, 0.1045], ["Ga", 0.8333, 0.6667, 0.1045], ["Ga", 0.8333, 0.1667, 0.1045], ["N", 0.1667, 0.6667, 0.1174], ["N", 0.3333, 1.0, 0.1174], ["N", 0.1667, 0.1667, 0.1174], ["N", 0.3333, 0.5, 0.1174], ["N", 0.5, 0.8333, 0.1174], ["N", 0.5, 0.3333, 0.1174], ["N", 0.6667, 0.6667, 0.1174], ["N", 0.8333, 1.0, 0.1174], ["N", 0.6667, 0.1667, 0.1174], ["N", 0.8333, 0.5, 0.1174], ["N", 0.0, 0.8333, 0.1174], ["N", 1.0, 0.3333, 0.1174], ["Ga", 0.1667, 0.6667, 0.1568], ["Ga", 0.3333, 1.0, 0.1568], ["Ga", 0.1667, 0.1667, 0.1568], ["Ga", 0.3333, 0.5, 0.1568], ["Ga", 0.5, 0.8333, 0.1568], ["Ga", 0.5, 0.3333, 0.1568], ["Ga", 0.6667, 0.6667, 0.1568], ["Ga", 0.8333, 1.0, 0.1568], ["Ga", 0.6667, 0.1667, 0.1568], ["Ga", 0.8333, 0.5, 0.1568], ["Ga", 0.0, 0.8333, 0.1568], ["Ga", 1.0, 0.3333, 0.1568], ["N", 0.0, 0.5, 0.1696], ["N", 0.1667, 0.8333, 0.1696], ["N", 0.0, 0.0, 0.1696], ["N", 0.1667, 0.3333, 0.1696], ["N", 0.3333, 0.6667, 0.1696], ["N", 0.3333, 0.1667, 0.1696], ["N", 0.5, 0.5, 0.1696], ["N", 0.6667, 0.8333, 0.1696], ["N", 0.5, 0.0, 0.1696], ["N", 0.6667, 0.3333, 0.1696], ["N", 0.8333, 0.6667, 0.1696], ["N", 0.8333, 0.1667, 0.1696], ["Ga", 0.0, 0.5, 0.209], ["Ga", 0.1667, 0.8333, 0.209], ["Ga", 0.0, 0.0, 0.209], ["Ga", 0.1667, 0.3333, 0.209], ["Ga", 0.3333, 0.6667, 0.209], ["Ga", 0.3333, 0.1667, 0.209], ["Ga", 0.5, 0.5, 0.209], ["Ga", 0.6667, 0.8333, 0.209], ["Ga", 0.5, 0.0, 0.209], ["Ga", 0.6667, 0.3333, 0.209], ["Ga", 0.8333, 0.6667, 0.209], ["Ga", 0.8333, 0.1667, 0.209], ["N", 0.1667, 0.6667, 0.2219], ["N", 0.3333, 1.0, 0.2219], ["N", 0.1667, 0.1667, 0.2219], ["N", 0.3333, 0.5, 0.2219], ["N", 0.5, 0.8333, 0.2219], ["N", 0.5, 0.3333, 0.2219], ["N", 0.6667, 0.6667, 0.2219], ["N", 0.8333, 1.0, 0.2219], ["N", 0.6667, 0.1667, 0.2219], ["N", 0.8333, 0.5, 0.2219], ["N", 0.0, 0.8333, 0.2219], ["N", 1.0, 0.3333, 0.2219], ["H", 0.3333, 1.0, 0.2424], ["H", 0.1667, 0.1667, 0.2424], ["H", 0.3333, 0.5, 0.2424], ["H", 0.5, 0.8333, 0.2424], ["H", 0.6667, 0.6667, 0.2424], ["H", 0.6667, 0.1667, 0.2424], ["H", 0.8333, 0.5, 0.2424], ["H", 0.0, 0.8333, 0.2424], ["H", 1.0, 0.3333, 0.2424], ["O", 0.7678, 0.4936, 0.9197], ["Nb", 0.014, 0.3512, 0.6242], ["O", 0.4428, 0.6193, 0.8086], ["O", 0.792, 0.1202, 0.964], ["O", 0.8069, 0.9443, 0.7963], ["O", 0.1672, 0.1893, 0.918], ["O", 0.6014, 0.5985, 0.8522], ["O", 0.5524, 0.0464, 0.702], ["O", 0.5729, 0.8054, 0.8784], ["O", 0.4754, 0.1959, 0.8459], ["O", 0.2788, 0.4847, 0.6916], ["O", 0.5865, 0.5905, 0.9104], ["O", 0.8568, 0.7446, 0.874], ["Nb", 0.108, 0.3405, 0.9108], ["O", 0.0185, 0.9979, 0.6518], ["Nb", 0.9924, 0.0028, 0.9242], ["O", 0.1824, 0.4561, 0.7769], ["O", 0.9755, 0.9592, 0.6021], ["Nb", 0.6792, 0.711, 0.8822], ["O", 0.7257, 0.9506, 0.7377], ["O", 0.1915, 0.3436, 0.9622], ["O", 0.8656, 0.3638, 0.866], ["O", 0.2948, 0.4498, 0.9155], ["O", 0.7169, 0.7389, 0.643], ["Nb", 0.5512, 0.7661, 0.7296], ["Nb", 0.3579, 0.6282, 0.7796], ["Nb", 0.4996, 0.1755, 0.6167], ["O", 0.9001, 0.7369, 0.6693], ["O", 0.8394, 0.6873, 0.6013], ["O", 0.7905, 0.8353, 0.9202], ["O", 0.3107, 0.8356, 0.6673], ["Nb", 0.6541, 0.3185, 0.9258], ["B", 0.9327, 0.989, 0.8097], ["O", 0.2141, 0.2175, 0.6647], ["B", 0.9733, 0.3507, 0.8568], ["O", 0.1518, 0.3676, 0.6007], ["O", 0.4845, 0.1594, 0.6545], ["Nb", 0.701, 0.635, 0.6765], ["O", 0.7591, 0.2217, 0.9245], ["Nb", 0.4114, 0.0189, 0.6827], ["O", 0.8064, 0.6653, 0.9644], ["Nb", 0.3373, 0.3306, 0.9432], ["O", 0.4997, 0.827, 0.7644], ["Nb", 0.2149, 0.8286, 0.8984], ["O", 0.4818, 0.2551, 0.7669], ["O", 0.0206, 0.6946, 0.6355], ["O", 0.3471, 0.7756, 0.8876], ["Nb", 0.0741, 0.3045, 0.8016], ["O", 0.6319, 0.3067, 0.9632], ["Nb", 0.3381, 0.1606, 0.7395], ["O", 0.3426, 0.02, 0.902], ["Nb", 0.6797, 0.2361, 0.8523], ["O", 0.9015, 0.4122, 0.6487], ["O", 0.9069, 0.2086, 0.7734], ["Nb", 0.2829, 0.6495, 0.6719], ["O", 0.4548, 0.6975, 0.6541], ["O", 0.3019, 0.0668, 0.7037], ["O", 0.0489, 0.4559, 0.9262], ["O", 0.975, 0.3344, 0.8288], ["B", 0.071, 0.6771, 0.6107], ["O", 0.9999, 0.9906, 0.9612], ["O", 0.1262, 0.6968, 0.9265], ["O", 0.0215, 0.5634, 0.9656], ["Nb", 0.9149, 0.8211, 0.6287], ["Nb", 0.3486, 0.3707, 0.6843], ["O", 0.1196, 0.8017, 0.8671], ["B", 0.0633, 0.572, 0.9401], ["O", 0.347, 0.171, 0.601], ["O", 0.4006, 0.3307, 0.7166], ["O", 0.4552, 0.5976, 0.7492], ["O", 0.2802, 0.7481, 0.7895], ["O", 0.073, 0.9064, 0.9097], ["Nb", 0.4045, 0.4795, 0.8427], ["O", 0.5934, 0.23, 0.8875], ["O", 0.6064, 0.0721, 0.7813], ["Nb", 0.7503, 0.0379, 0.7712], ["O", 0.3335, 0.9766, 0.7497], ["Nb", 0.6773, 0.6822, 0.9448], ["O", 0.6223, 0.7832, 0.9656], ["O", 0.5042, 0.0283, 0.6007], ["O", 0.3667, 0.6097, 0.8611], ["O", 0.868, 0.2389, 0.601], ["O", 0.7555, 0.499, 0.685], ["B", 0.8251, 0.1688, 0.9389], ["O", 0.658, 0.8433, 0.6002], ["O", 0.3341, 0.8325, 0.978], ["O", 0.1767, 0.5363, 0.6449], ["O", 0.0296, 0.5442, 0.6009], ["B", 0.4296, 0.7319, 0.8757], ["O", 0.3725, 0.046, 0.804], ["Nb", 0.4012, 0.9371, 0.7793], ["O", 0.6861, 0.3145, 0.8155], ["O", 0.4668, 0.3901, 0.8143], ["O", 0.0151, 0.2137, 0.6469], ["O", 0.4992, 0.4943, 0.9612], ["O", 0.3713, 0.6874, 0.5997], ["Nb", 0.0228, 0.9224, 0.8642], ["O", 0.071, 0.348, 0.8733], ["O", 0.4551, 0.2954, 0.9165], ["O", 0.9351, 0.163, 0.9256], ["Nb", 0.5175, 0.6902, 0.6181], ["O", 0.185, 0.1389, 0.7523], ["O", 0.9519, 0.9112, 0.8283], ["Nb", 0.5033, 0.2527, 0.8052], ["O", 0.1502, 0.8005, 0.5984], ["O", 0.2127, 0.0768, 0.8641], ["B", 0.0778, 0.1361, 0.654], ["O", 0.042, 0.12, 0.8041], ["O", 0.9536, 0.0182, 0.8825], ["Nb", 0.3909, 0.1889, 0.8808], ["O", 0.6709, 0.0799, 0.8458], ["O", 0.4189, 0.7529, 0.7076], ["O", 0.2253, 0.3691, 0.8243], ["O", 0.0865, 0.6055, 0.6896], ["O", 0.5071, 0.5335, 0.6019], ["O", 0.6481, 0.3301, 0.6015], ["O", 0.66, 0.7084, 0.7064], ["Nb", 0.9387, 0.5678, 0.6684], ["O", 0.516, 0.4808, 0.6655], ["O", 0.3258, 0.1912, 0.965], ["O", 0.3752, 0.3516, 0.8692]]}, "structure_after_r2scan": {"lattice_angstrom": [[9.567, 5.524, 0.0], [-9.567, 5.524, 0.0], [0.0, 0.0, 49.702]], "sites_fractional": [["Ga", 0.0059, 0.5047, 0.5635], ["Ga", 0.1674, 0.8308, 0.5628], ["Ga", 0.998, 0.9946, 0.566], ["Ga", 0.1677, 0.3373, 0.5645], ["Ga", 0.3367, 0.6683, 0.5637], ["Ga", 0.3325, 0.1673, 0.564], ["Ga", 0.5024, 0.5024, 0.5645], ["Ga", 0.6696, 0.8381, 0.5637], ["Ga", 0.5013, 0.0005, 0.5634], ["Ga", 0.6691, 0.3361, 0.5645], ["Ga", 0.8349, 0.6692, 0.5642], ["Ga", 0.8376, 0.1745, 0.5652], ["N", 0.1721, 0.6672, 0.5502], ["N", 0.3333, 0.0006, 0.5514], ["N", 0.1642, 0.166, 0.5531], ["N", 0.3356, 0.5003, 0.5514], ["N", 0.5025, 0.8366, 0.5509], ["N", 0.501, 0.3353, 0.5518], ["N", 0.669, 0.6696, 0.5514], ["N", 0.8372, 0.0061, 0.5526], ["N", 0.6691, 0.1692, 0.5517], ["N", 0.8356, 0.5016, 0.5521], ["N", 0.0015, 0.8336, 0.5508], ["N", 0.0025, 0.3376, 0.5509], ["Ga", 0.1676, 0.6665, 0.5117], ["Ga", 0.3333, 1.0, 0.5122], ["Ga", 0.1658, 0.1663, 0.513], ["Ga", 0.3336, 0.5, 0.5123], ["Ga", 0.5002, 0.8337, 0.512], ["Ga", 0.5003, 0.334, 0.5124], ["Ga", 0.667, 0.6669, 0.5123], ["Ga", 0.8343, 0.0013, 0.5129], ["Ga", 0.6675, 0.1672, 0.5125], ["Ga", 0.8336, 0.5003, 0.5125], ["Ga", 0.9999, 0.8335, 0.5121], ["Ga", 0.0003, 0.3339, 0.5121], ["N", 0.0, 0.5, 0.4994], ["N", 0.1667, 0.8333, 0.4994], ["N", 0.0, 0.0, 0.4994], ["N", 0.1667, 0.3333, 0.4994], ["N", 0.3333, 0.6667, 0.4994], ["N", 0.3333, 0.1667, 0.4994], ["N", 0.5, 0.5, 0.4994], ["N", 0.6667, 0.8333, 0.4994], ["N", 0.5, 0.0, 0.4994], ["N", 0.6667, 0.3333, 0.4994], ["N", 0.8333, 0.6667, 0.4994], ["N", 0.8333, 0.1667, 0.4994], ["Ga", 0.0, 0.5, 0.46], ["Ga", 0.1667, 0.8333, 0.46], ["Ga", 0.0, 0.0, 0.46], ["Ga", 0.1667, 0.3333, 0.46], ["Ga", 0.3333, 0.6667, 0.46], ["Ga", 0.3333, 0.1667, 0.46], ["Ga", 0.5, 0.5, 0.46], ["Ga", 0.6667, 0.8333, 0.46], ["Ga", 0.5, 0.0, 0.46], ["Ga", 0.6667, 0.3333, 0.46], ["Ga", 0.8333, 0.6667, 0.46], ["Ga", 0.8333, 0.1667, 0.46], ["N", 0.1667, 0.6667, 0.4471], ["N", 0.3333, 1.0, 0.4471], ["N", 0.1667, 0.1667, 0.4471], ["N", 0.3333, 0.5, 0.4471], ["N", 0.5, 0.8333, 0.4471], ["N", 0.5, 0.3333, 0.4471], ["N", 0.6667, 0.6667, 0.4471], ["N", 0.8333, 1.0, 0.4471], ["N", 0.6667, 0.1667, 0.4471], ["N", 0.8333, 0.5, 0.4471], ["N", 0.0, 0.8333, 0.4471], ["N", 1.0, 0.3333, 0.4471], ["Ga", 0.1667, 0.6667, 0.4078], ["Ga", 0.3333, 1.0, 0.4078], ["Ga", 0.1667, 0.1667, 0.4078], ["Ga", 0.3333, 0.5, 0.4078], ["Ga", 0.5, 0.8333, 0.4078], ["Ga", 0.5, 0.3333, 0.4078], ["Ga", 0.6667, 0.6667, 0.4078], ["Ga", 0.8333, 1.0, 0.4078], ["Ga", 0.6667, 0.1667, 0.4078], ["Ga", 0.8333, 0.5, 0.4078], ["Ga", 0.0, 0.8333, 0.4078], ["Ga", 1.0, 0.3333, 0.4078], ["N", 0.0, 0.5, 0.3949], ["N", 0.1667, 0.8333, 0.3949], ["N", 0.0, 0.0, 0.3949], ["N", 0.1667, 0.3333, 0.3949], ["N", 0.3333, 0.6667, 0.3949], ["N", 0.3333, 0.1667, 0.3949], ["N", 0.5, 0.5, 0.3949], ["N", 0.6667, 0.8333, 0.3949], ["N", 0.5, 0.0, 0.3949], ["N", 0.6667, 0.3333, 0.3949], ["N", 0.8333, 0.6667, 0.3949], ["N", 0.8333, 0.1667, 0.3949], ["Ga", 0.0, 0.5, 0.3555], ["Ga", 0.1667, 0.8333, 0.3555], ["Ga", 0.0, 0.0, 0.3555], ["Ga", 0.1667, 0.3333, 0.3555], ["Ga", 0.3333, 0.6667, 0.3555], ["Ga", 0.3333, 0.1667, 0.3555], ["Ga", 0.5, 0.5, 0.3555], ["Ga", 0.6667, 0.8333, 0.3555], ["Ga", 0.5, 0.0, 0.3555], ["Ga", 0.6667, 0.3333, 0.3555], ["Ga", 0.8333, 0.6667, 0.3555], ["Ga", 0.8333, 0.1667, 0.3555], ["N", 0.1667, 0.6667, 0.3426], ["N", 0.3333, 1.0, 0.3426], ["N", 0.1667, 0.1667, 0.3426], ["N", 0.3333, 0.5, 0.3426], ["N", 0.5, 0.8333, 0.3426], ["N", 0.5, 0.3333, 0.3426], ["N", 0.6667, 0.6667, 0.3426], ["N", 0.8333, 1.0, 0.3426], ["N", 0.6667, 0.1667, 0.3426], ["N", 0.8333, 0.5, 0.3426], ["N", 0.0, 0.8333, 0.3426], ["N", 1.0, 0.3333, 0.3426], ["H", 0.3333, 1.0, 0.3221], ["H", 0.1667, 0.1667, 0.3221], ["H", 0.3333, 0.5, 0.3221], ["H", 0.5, 0.8333, 0.3221], ["H", 0.6667, 0.6667, 0.3221], ["H", 0.6667, 0.1667, 0.3221], ["H", 0.8333, 0.5, 0.3221], ["H", 0.0, 0.8333, 0.3221], ["H", 1.0, 0.3333, 0.3221], ["Ga", 0.9969, 0.4979, 0.0002], ["Ga", 0.1834, 0.8306, 0.0001], ["Ga", 0.0012, 0.9978, 0.9987], ["Ga", 0.1651, 0.3351, 0.9997], ["Ga", 0.3337, 0.684, 0.0005], ["Ga", 0.3297, 0.169, 0.0019], ["Ga", 0.4994, 0.501, 0.9999], ["Ga", 0.666, 0.8273, 0.0011], ["Ga", 0.483, 0.983, 0.0003], ["Ga", 0.6579, 0.3253, 0.9999], ["Ga", 0.836, 0.6642, 0.0016], ["Ga", 0.8252, 0.1581, 0.9993], ["N", 0.1597, 0.6583, 0.015], ["N", 0.3319, 0.0066, 0.0143], ["N", 0.1611, 0.167, 0.0131], ["N", 0.3336, 0.5084, 0.0112], ["N", 0.5071, 0.8334, 0.0147], ["N", 0.4973, 0.3353, 0.0134], ["N", 0.6673, 0.6622, 0.014], ["N", 0.8338, 0.995, 0.0122], ["N", 0.6567, 0.1565, 0.012], ["N", 0.8278, 0.4923, 0.0126], ["N", 0.0092, 0.8328, 0.0111], ["N", 0.9941, 0.3281, 0.0116], ["Ga", 0.1658, 0.6656, 0.0531], ["Ga", 0.3334, 0.001, 0.0529], ["Ga", 0.1654, 0.1665, 0.0522], ["Ga", 0.3338, 0.5019, 0.0514], ["Ga", 0.5012, 0.8336, 0.0531], ["Ga", 0.5002, 0.3341, 0.0523], ["Ga", 0.6662, 0.6658, 0.0526], ["Ga", 0.8336, 0.9993, 0.0517], ["Ga", 0.6649, 0.1649, 0.0515], ["Ga", 0.8325, 0.4986, 0.052], ["Ga", 0.0023, 0.8341, 0.0514], ["Ga", 0.9992, 0.3327, 0.0515], ["N", 0.0, 0.5, 0.0651], ["N", 0.1667, 0.8333, 0.0651], ["N", 0.0, 0.0, 0.0651], ["N", 0.1667, 0.3333, 0.0651], ["N", 0.3333, 0.6667, 0.0651], ["N", 0.3333, 0.1667, 0.0651], ["N", 0.5, 0.5, 0.0651], ["N", 0.6667, 0.8333, 0.0651], ["N", 0.5, 0.0, 0.0651], ["N", 0.6667, 0.3333, 0.0651], ["N", 0.8333, 0.6667, 0.0651], ["N", 0.8333, 0.1667, 0.0651], ["Ga", 0.0, 0.5, 0.1045], ["Ga", 0.1667, 0.8333, 0.1045], ["Ga", 0.0, 0.0, 0.1045], ["Ga", 0.1667, 0.3333, 0.1045], ["Ga", 0.3333, 0.6667, 0.1045], ["Ga", 0.3333, 0.1667, 0.1045], ["Ga", 0.5, 0.5, 0.1045], ["Ga", 0.6667, 0.8333, 0.1045], ["Ga", 0.5, 0.0, 0.1045], ["Ga", 0.6667, 0.3333, 0.1045], ["Ga", 0.8333, 0.6667, 0.1045], ["Ga", 0.8333, 0.1667, 0.1045], ["N", 0.1667, 0.6667, 0.1174], ["N", 0.3333, 1.0, 0.1174], ["N", 0.1667, 0.1667, 0.1174], ["N", 0.3333, 0.5, 0.1174], ["N", 0.5, 0.8333, 0.1174], ["N", 0.5, 0.3333, 0.1174], ["N", 0.6667, 0.6667, 0.1174], ["N", 0.8333, 1.0, 0.1174], ["N", 0.6667, 0.1667, 0.1174], ["N", 0.8333, 0.5, 0.1174], ["N", 0.0, 0.8333, 0.1174], ["N", 1.0, 0.3333, 0.1174], ["Ga", 0.1667, 0.6667, 0.1568], ["Ga", 0.3333, 1.0, 0.1568], ["Ga", 0.1667, 0.1667, 0.1568], ["Ga", 0.3333, 0.5, 0.1568], ["Ga", 0.5, 0.8333, 0.1568], ["Ga", 0.5, 0.3333, 0.1568], ["Ga", 0.6667, 0.6667, 0.1568], ["Ga", 0.8333, 1.0, 0.1568], ["Ga", 0.6667, 0.1667, 0.1568], ["Ga", 0.8333, 0.5, 0.1568], ["Ga", 0.0, 0.8333, 0.1568], ["Ga", 1.0, 0.3333, 0.1568], ["N", 0.0, 0.5, 0.1696], ["N", 0.1667, 0.8333, 0.1696], ["N", 0.0, 0.0, 0.1696], ["N", 0.1667, 0.3333, 0.1696], ["N", 0.3333, 0.6667, 0.1696], ["N", 0.3333, 0.1667, 0.1696], ["N", 0.5, 0.5, 0.1696], ["N", 0.6667, 0.8333, 0.1696], ["N", 0.5, 0.0, 0.1696], ["N", 0.6667, 0.3333, 0.1696], ["N", 0.8333, 0.6667, 0.1696], ["N", 0.8333, 0.1667, 0.1696], ["Ga", 0.0, 0.5, 0.209], ["Ga", 0.1667, 0.8333, 0.209], ["Ga", 0.0, 0.0, 0.209], ["Ga", 0.1667, 0.3333, 0.209], ["Ga", 0.3333, 0.6667, 0.209], ["Ga", 0.3333, 0.1667, 0.209], ["Ga", 0.5, 0.5, 0.209], ["Ga", 0.6667, 0.8333, 0.209], ["Ga", 0.5, 0.0, 0.209], ["Ga", 0.6667, 0.3333, 0.209], ["Ga", 0.8333, 0.6667, 0.209], ["Ga", 0.8333, 0.1667, 0.209], ["N", 0.1667, 0.6667, 0.2219], ["N", 0.3333, 1.0, 0.2219], ["N", 0.1667, 0.1667, 0.2219], ["N", 0.3333, 0.5, 0.2219], ["N", 0.5, 0.8333, 0.2219], ["N", 0.5, 0.3333, 0.2219], ["N", 0.6667, 0.6667, 0.2219], ["N", 0.8333, 1.0, 0.2219], ["N", 0.6667, 0.1667, 0.2219], ["N", 0.8333, 0.5, 0.2219], ["N", 0.0, 0.8333, 0.2219], ["N", 1.0, 0.3333, 0.2219], ["H", 0.3333, 1.0, 0.2424], ["H", 0.1667, 0.1667, 0.2424], ["H", 0.3333, 0.5, 0.2424], ["H", 0.5, 0.8333, 0.2424], ["H", 0.6667, 0.6667, 0.2424], ["H", 0.6667, 0.1667, 0.2424], ["H", 0.8333, 0.5, 0.2424], ["H", 0.0, 0.8333, 0.2424], ["H", 1.0, 0.3333, 0.2424], ["O", 0.7512, 0.5084, 0.9239], ["Nb", 0.0131, 0.338, 0.6243], ["O", 0.4556, 0.5979, 0.8067], ["O", 0.7935, 0.1261, 0.9637], ["O", 0.8103, 0.9358, 0.797], ["O", 0.1659, 0.1865, 0.9183], ["O", 0.601, 0.5931, 0.8523], ["O", 0.5529, 0.0256, 0.7019], ["O", 0.5664, 0.7998, 0.8771], ["O", 0.4752, 0.1739, 0.8473], ["O", 0.2784, 0.4654, 0.6917], ["O", 0.5787, 0.5914, 0.9094], ["O", 0.8567, 0.7424, 0.8744], ["Nb", 0.1064, 0.3365, 0.9085], ["O", 0.0112, 0.9817, 0.6518], ["Nb", 0.9887, 0.9968, 0.9242], ["O", 0.1886, 0.4353, 0.7747], ["O", 0.9733, 0.9475, 0.602], ["Nb", 0.6778, 0.7113, 0.882], ["O", 0.7247, 0.9393, 0.7388], ["O", 0.1959, 0.3462, 0.9632], ["O", 0.8762, 0.3808, 0.8641], ["O", 0.2918, 0.4434, 0.9147], ["O", 0.716, 0.7209, 0.6425], ["Nb", 0.5553, 0.7551, 0.7287], ["Nb", 0.3656, 0.6064, 0.7782], ["Nb", 0.4981, 0.167, 0.617], ["O", 0.9005, 0.7235, 0.669], ["O", 0.8409, 0.6744, 0.6011], ["O", 0.7912, 0.8295, 0.9204], ["O", 0.3189, 0.8193, 0.6662], ["Nb", 0.6548, 0.3261, 0.9269], ["B", 0.9377, 0.9842, 0.8099], ["O", 0.2105, 0.1967, 0.6647], ["B", 0.9774, 0.3567, 0.8547], ["O", 0.1518, 0.3564, 0.6008], ["O", 0.4833, 0.1449, 0.6549], ["Nb", 0.7009, 0.6207, 0.6761], ["O", 0.7743, 0.245, 0.9251], ["Nb", 0.4134, 0.0002, 0.6822], ["O", 0.8141, 0.6703, 0.9653], ["Nb", 0.3303, 0.3239, 0.9433], ["O", 0.4909, 0.8047, 0.7632], ["Nb", 0.2153, 0.8227, 0.8993], ["O", 0.4584, 0.2179, 0.7682], ["O", 0.0229, 0.6814, 0.6359], ["O", 0.3378, 0.7597, 0.8877], ["Nb", 0.0752, 0.2979, 0.8009], ["O", 0.6249, 0.2974, 0.9637], ["Nb", 0.3183, 0.1205, 0.7402], ["O", 0.3521, 0.0136, 0.9022], ["Nb", 0.6887, 0.2402, 0.853], ["O", 0.9042, 0.4016, 0.6487], ["O", 0.9, 0.1984, 0.7743], ["Nb", 0.2831, 0.6306, 0.6719], ["O", 0.4567, 0.6754, 0.6546], ["O", 0.2959, 0.0316, 0.7042], ["O", 0.0546, 0.4583, 0.9232], ["O", 0.9763, 0.3364, 0.827], ["B", 0.0717, 0.6662, 0.6108], ["O", 0.9975, 0.9916, 0.9612], ["O", 0.1286, 0.6965, 0.9284], ["O", 0.0159, 0.54, 0.9647], ["Nb", 0.9162, 0.8079, 0.6284], ["Nb", 0.3442, 0.3475, 0.685], ["O", 0.1178, 0.7947, 0.8683], ["B", 0.0646, 0.5652, 0.9396], ["O", 0.3456, 0.1635, 0.6014], ["O", 0.3769, 0.2934, 0.7177], ["O", 0.468, 0.5845, 0.7479], ["O", 0.283, 0.7174, 0.792], ["O", 0.0775, 0.9055, 0.9111], ["Nb", 0.4062, 0.4701, 0.8425], ["O", 0.6055, 0.2483, 0.888], ["O", 0.597, 0.0438, 0.784], ["Nb", 0.7484, 0.0253, 0.7722], ["O", 0.3185, 0.9405, 0.7517], ["Nb", 0.6788, 0.6694, 0.9443], ["O", 0.6247, 0.7721, 0.9651], ["O", 0.502, 0.0204, 0.6008], ["O", 0.3638, 0.6009, 0.8597], ["O", 0.8663, 0.2276, 0.6012], ["O", 0.7613, 0.4892, 0.6857], ["B", 0.831, 0.1789, 0.9388], ["O", 0.6586, 0.8353, 0.6007], ["O", 0.3341, 0.8332, 0.9777], ["O", 0.1766, 0.5189, 0.645], ["O", 0.0326, 0.5345, 0.6009], ["B", 0.4229, 0.7212, 0.8748], ["O", 0.3635, 0.0153, 0.8063], ["Nb", 0.3914, 0.9067, 0.7813], ["O", 0.6785, 0.2938, 0.815], ["O", 0.4558, 0.3594, 0.816], ["O", 0.0146, 0.2007, 0.6469], ["O", 0.4993, 0.4874, 0.9611], ["O", 0.3709, 0.6785, 0.6002], ["Nb", 0.025, 0.9172, 0.8649], ["O", 0.0701, 0.3446, 0.8713], ["O", 0.4537, 0.2873, 0.9175], ["O", 0.9353, 0.1646, 0.9251], ["Nb", 0.5178, 0.6798, 0.618], ["O", 0.16, 0.088, 0.752], ["O", 0.9599, 0.9091, 0.8287], ["Nb", 0.492, 0.223, 0.8062], ["O", 0.1462, 0.7914, 0.5986], ["O", 0.2148, 0.0709, 0.8654], ["B", 0.0746, 0.121, 0.6539], ["O", 0.0458, 0.1153, 0.8039], ["O", 0.9545, 0.0137, 0.883], ["Nb", 0.395, 0.1819, 0.8817], ["O", 0.696, 0.09, 0.8501], ["O", 0.4168, 0.7331, 0.7074], ["O", 0.2246, 0.3673, 0.8242], ["O", 0.092, 0.5946, 0.6897], ["O", 0.508, 0.5246, 0.6017], ["O", 0.6469, 0.3217, 0.6018], ["O", 0.6667, 0.7016, 0.7056], ["Nb", 0.9424, 0.5568, 0.6687], ["O", 0.5164, 0.4583, 0.6676], ["O", 0.3208, 0.1858, 0.9652], ["O", 0.3782, 0.3433, 0.8692]]}, "definitions": "The barrier for holes is the channel's valence edge less the insulator's, and that for electrons is the insulator's conduction edge less the channel's. By our own rule, the glass's valence edge passes over one filled level for every 20 anions, which in oxides usually puts it 0.2 to 0.7 eV under the highest, and with nitrogen can put it further. Its conduction edge passes over up to as many empty levels that are spread over fewer than ten atoms.", "run_times": ["r²SCAN and HSE06 on the channel's crystal (4 atoms): 11 s on 16 vCPUs (Intel Xeon).", "melt, quench and vibrations of the glass with PET-MAD, 6 runs (99 atoms): 1,701 to 2,218 s each on 4 vCPUs (AMD EPYC).", "r²SCAN relaxation of the glass in the DFT code, 6 runs (99 atoms): 185 to 452 s each on 16 vCPUs (AMD EPYC, Intel Xeon).", "levels of the glass in the DFT code, once with HSE06 and twice with dielectric-dependent PBE0, 6 runs (99 atoms): 389 to 555 s each on 16 vCPUs (Intel Xeon).", "melt and quench of the insulator on the channel with PET-MAD, 10 runs (289 atoms): 1,001 to 1,635 s each on 16 vCPUs (AMD EPYC, Intel Xeon).", "r²SCAN relaxation of the stack in the DFT code, 10 runs (379 atoms): 459 to 835 s each on 16 vCPUs (AMD EPYC, Intel Xeon)."]}